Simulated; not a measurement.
{"formula": "Y3SbS6", "space_group": "Cmc2_1", "property": "band gap", "method": {"name": "HSE06, without phonons or spin–orbit coupling, but for the values that name the coupling", "program": "dft", "known_error": "In our tests on 150 semiconductors to which it gave 1 to 4 eV, HSE06 missed the measured gap by 0.3 eV on average, and was up to about 1 eV too narrow in ionic ones."}, "notes": ["HSE06's band edges were sought on its k-mesh, at points where the ground state's bands lie at or near their edges, and where its own levels pointed to a narrower gap. So a place that symmetry doesn't fix is usually taken from those bands, and is only rough.", "The change that spin–orbit coupling makes to the gap is from HSE06 made self-consistent with it.", "Coordinates of k are in the reciprocal axes of the conventional cell."], "structure": {"cell": {"a": 10.589, "b": 13.339, "c": 6.809}, "sites": [["Y", "4a", 0, 0.0956, 0], ["Y", "8b", 0.1854, 0.3986, 0.0898], ["Sb", "4a", 0, 0.3215, 0.6115], ["S", "4a", 0, 0.269, 0.2277], ["S", "4a", 0, 0.4866, 0.8578], ["S", "8b", 0.1656, 0.0293, 0.2907], ["S", "8b", 0.1666, 0.2336, 0.8052]], "relaxed_in": "r²SCAN", "starting_structure": "a calculated one from the Alexandria database"}, "values": {"band_gap_eV": 1.64, "gap_type": "indirect", "valence_top_at": "near k = (0, 1, 0.2)", "conduction_bottom_at": "near k = (0, 0, 0.27)", "least_direct_gap_eV": 1.82, "least_direct_gap_at": "Γ", "band_gap_with_spin_orbit_eV": 1.62, "least_direct_gap_with_spin_orbit_eV": 1.8}, "ground_state": {"method": "r²SCAN", "program": "dft", "energy_above_hull_meV_per_atom": 67, "band_gap_eV": 1.24, "band_gap_with_spin_orbit_eV": 1.22, "magnetic_order": "none"}, "run_times": {"this_property": ["HSE06 single point with band energies (20 atoms, 36 k-points, bands at 8 k-points): 40 s on 32 vCPUs (AMD EPYC).", "HSE06 single point with band energies (20 atoms, 8 k-points, bands at 2 k-points): 19 s on 16 vCPUs (AMD EPYC).", "HSE06+SOC single point with band energies (20 atoms, 8 k-points, bands at 2 k-points): 68 s on 32 vCPUs (AMD EPYC).", "Together these used 63 vCPU-minutes."]}}